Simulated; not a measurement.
{"formula": "Hf3N4", "space_group": "I-43d", "property": "electronic permittivity and Born charges", "method": {"name": "HSE06 perturbation theory, with the ions held, on the structure from r²SCAN", "program": "dft", "known_error": "In our tests of HSE06 on 19 crystals without moments, the electronic permittivity was typically 2% from the measured one, and at worst 35% too low."}, "notes": ["The indices and the reflectance, at normal incidence, hold well below the gap and above the vibrations, and the polarisability is by Clausius and Mossotti's relation.", "Tensors have x along a and y in the plane of a and b, and a Born tensor is that of the atom at its site's listed position, with a row for each direction of the field.", "The structure's stability wasn't tested in HSE06.", "The values leave out spin–orbit coupling.", "The remaining notes are on the crystal's structure and ground state.", "The measured crystal that matches it was made under high pressure, and may be only metastable at normal pressure.", "A real form can lie above another if it is made at high pressure or temperature. DFT can also misrank two forms, as r²SCAN puts rutile above anatase, and hcp Co above bcc.", "The gap in r²SCAN is typically 20 to 30% too narrow, by our tests.", "With spin–orbit coupling a gap in r²SCAN is usually too narrow, so it needn't be nearer the real one than the gap without."], "caution": "Some of these results are doubtful; see the notes after them.", "structure": {"cell": {"a": 6.707}, "sites": [["Hf", "12a", 0.375, 0, 0.25], ["N", "16c", 0.065, 0.065, 0.065]], "relaxed_in": "r²SCAN", "starting_structure": "a measured one from the Crystallography Open Database"}, "values": {"electronic_permittivity": 9.24, "refractive_index": 3.04, "principal_refractive_indices": [3.039, 3.039, 3.039], "birefringence": 0.0, "reflectance_below_the_gap": 0.255, "electronic_polarisability_Å3_per_formula_unit": 13.2, "electronic_permittivity_tensor": [[9.24, 0, 0], [0, 9.24, 0], [0, 0, 9.24]], "born_charges_e": [{"site": "Hf", "mean": 5.01, "tensor": [[4.71, 0, 0], [0, 5.16, 0.08], [0, -0.08, 5.16]]}, {"site": "N", "mean": -3.76, "tensor": [[-3.76, -0.31, -0.05], [-0.05, -3.76, -0.31], [-0.31, -0.05, -3.76]]}]}, "ground_state": {"method": "r²SCAN", "program": "dft", "energy_above_hull_meV_per_atom": 87, "magnetic_order": "none"}, "notes_on_the_results": {"notes": ["Where the gap without exact exchange is narrow or closed, as it is here, HSE06's electronic permittivity can be far off.", "The remaining notes are on the crystal's structure and ground state.", "The crystal lies 87 meV per atom above another structure of this formula, one from OQMD in space group C2/m."]}, "run_times": {"this_property": ["HSE06 single point (14 atoms, 4×4×4 k-mesh): 23 s on 16 vCPUs (AMD EPYC).", "HSE06 DFPT permittivity and Born charges with their ground state (14 atoms, 4×4×4 k-mesh, 6×6×6 k-mesh for the field's response in a reduced basis, 2×2×2 k-mesh for the exact exchange in that response): 5.5 min on 16 vCPUs (AMD EPYC).", "Together these used 95 vCPU-minutes."]}}